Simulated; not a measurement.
{"formula": "Ca2Zn3", "space_group": "Cmcm", "property": "relaxed structure and formation energy", "method": {"name": "r²SCAN", "program": "dft", "known_error": "On alloys and other crystals with few anions or none in our tests, it missed measured formation enthalpies by 0.05 eV per atom and volumes by 1.5% on average. Its competing phases and elements may have used any of our builds. Put on one zero, their energies agreed within 0.13 meV per atom in nine of ten, but about one magnetic run in fifty ended in another state."}, "notes": ["A learned potential took the relaxation's first steps, and DFT finished it. No distortion of lower symmetry was looked for, except any that an order of spins or orbitals brings, so the crystal may be unstable against one.", "The hull is built from a list of measured and predicted phases of these elements, in the same method. Most of those were relaxed by a learned potential and then loosely by DFT, which in a few left the potential's cell as it was.", "The states at the Fermi level are averaged over about 0.1 eV.", "A label such as Ca1 counts that element's sites, in the structure's order.", "The formation energy is relative to fcc Ca and hcp Zn."], "structure": {"cell": {"a": 3.94, "b": 27.002, "c": 4.405}, "sites": [["Ca", "4c", 0, 0.0698, 0.25], ["Ca", "4c", 0, 0.795, 0.25], ["Zn", "4c", 0, 0.3831, 0.25], ["Zn", "4c", 0, 0.4765, 0.25], ["Zn", "4c", 0, 0.6667, 0.25]], "relaxed_in": "r²SCAN", "before_relaxation": {"source": "a calculated one from the Alexandria database", "space_group": "Cmcm", "cell": {"a": 3.917, "b": 27.494, "c": 4.441}, "sites": [["Ca", "4c", 0, 0.0709, 0.25], ["Ca", "4c", 0, 0.7939, 0.25], ["Zn", "4c", 0, 0.3823, 0.25], ["Zn", "4c", 0, 0.4761, 0.25], ["Zn", "4c", 0, 0.6687, 0.25]]}}, "values": {"formation_energy_eV_per_atom": -0.271, "energy_above_hull_meV_per_atom": 21, "cohesive_energy_eV_per_atom": 1.99, "band_gap_eV": 0.0, "states_at_fermi_level_per_eV_per_atom": 0.68, "unenhanced_sommerfeld_coefficient_mJ_per_K2_per_mol_of_atoms": 1.6, "density_g_per_cm3": 3.92, "volume_Å3_per_atom": 23.43, "magnetic_order": "none", "dimensions_of_bonding": 3, "is_polar": false, "nearest_neighbours_Å": {"Zn–Zn": 2.52, "Ca–Zn": 3.09}, "neighbours": {"Ca1": "12 Zn at 3.20 to 3.28 Å", "Ca2": "7 Zn (2 at 3.09, 4 at 3.13 and 1 at 3.46 Å) and 6 Ca (4 at 3.83 and 2 at 3.94 Å)", "Zn1": "3 Zn (1 at 2.52 and 2 at 2.58 Å) and 6 Ca (2 at 3.09 and 4 at 3.22 Å)", "Zn2": "3 Zn (1 at 2.52 and 2 at 2.54 Å) and 6 Ca (2 at 3.20 and 4 at 3.21 Å)", "Zn3": "2 Zn at 2.58 Å (117° apart) and 7 Ca (4 at 3.13, 2 at 3.28 and 1 at 3.46 Å)"}, "lowest_mixture_of_other_formulas": [{"formula": "CaZn2", "space_group": "Imma", "share_of_atoms": 0.6, "formation_energy_eV_per_atom": -0.318, "structure_is_from": "the Materials Project"}, {"formula": "CaZn", "space_group": "Pnma", "share_of_atoms": 0.4, "formation_energy_eV_per_atom": -0.252, "structure_is_by_analogy": true}], "energy_above_that_mixture_meV_per_atom": 21}, "notes_on_the_results": {"notes": ["Another structure of this formula, one from Alexandria in space group Immm, lies 16 meV per atom below the crystal. That structure has a formation energy of −0.287 eV per atom and 22.5 Å³ per atom, and is listed with 5 atoms in its primitive cell. On its own mesh of k-points, that structure's gap is zero in r²SCAN.", "No lower state came from starting with parallel or opposed spins."]}, "run_times": {"relaxation_and_ground_state": ["The learned potential PET-MAD, first guess at the structure, which DFT may not use (10 atoms): 21 s on 4 vCPUs (Intel Xeon).", "r²SCAN single point, 9 runs (10 atoms): from 11 s (160 k-points, light settings) to 84 s (160 k-points, spin-polarised, light settings) on 4 vCPUs (Intel Xeon), summing to 7.6 min.", "r²SCAN single point, 3 runs: from 6 s (10 atoms, 495 k-points) to 25 s (20 atoms, 100 k-points, spin-polarised, light settings) on 16 vCPUs, summing to 54 s.", "r²SCAN relaxation, 2 runs (10 atoms, 5 steps): 13 s (200 k-points) and 16 s (495 k-points) on 16 vCPUs (AMD EPYC).", "r²SCAN single point with band energies (10 atoms, 200 k-points, bands at 179 k-points): 13 s on 16 vCPUs (AMD EPYC).", "Together these used 57 vCPU-minutes."]}}